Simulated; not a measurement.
{"formula": "SnBiAs2", "space_group": "R-3m", "property": "plasma frequency and Fermi velocity", "method": {"name": "r²SCAN+rVV10", "program": "The DFT code and BoltzTraP2 26.3.1", "known_error": "In our tests on 28 metals, its plasma frequencies missed the measured ones by 13% in the median and were mostly too high, most of all in the magnets Fe and FeSn, at 1.7 and 2.6 times the measured."}, "notes": ["BoltzTraP2 interpolated the bands from 1513 irreducible k-points. The sums over the Fermi surface are at 300 K, without spin–orbit coupling. The plasma frequency is Drude's, unscreened. All electrons are taken to have one mean free path λ, which isn't calculated. Correlations that make electrons heavier are left out."], "values": {"plasma_frequency_eV": 7.6, "rms_fermi_velocity_1e5_m_per_s": 11.8, "resistivity_times_mean_free_path_1e-16_ohm_m2": 10.4, "lowest_plasma_frequency_eV": 7.39, "highest_plasma_frequency_eV": 7.99, "resistivity_times_mean_free_path_along_best_axis_1e-16_ohm_m2": 9.47, "resistivity_times_mean_free_path_along_worst_axis_1e-16_ohm_m2": 11.0}, "structure": {"cell": {"a": 4.123, "c": 20.323}, "sites": [["Sn", "3a", 0, 0, 0], ["Bi", "3b", 0, 0, 0.5], ["As", "6c", 0, 0, 0.2545]], "relaxed_in": "r²SCAN+rVV10", "starting_structure": "a calculated one from the Alexandria database"}, "ground_state": {"method": "r²SCAN+rVV10", "program": "dft", "energy_above_hull_meV_per_atom": 41, "magnetic_order": "none"}, "notes_on_the_results": {"notes": ["The plasma frequency is 7.39 eV in the ab plane and 7.99 along c, with a root mean square of 7.60. On their own k-mesh, these sums have 0.39 states per eV and atom at the Fermi level.", "The resistivity times λ is 11.0 × 10⁻¹⁶ Ω m² in the ab plane and 9.47 along c, with a harmonic mean of 10.4.", "The remaining notes are on the crystal's structure and ground state.", "Spin–orbit coupling takes the ground state's density of states at the Fermi level from 0.43 to 0.53 per eV per atom."]}, "run_times": {"this_property": ["r²SCAN+rVV10 single point with band energies, 5 runs (4 atoms, 500 k-points): from 9 s to 13 s (both of those: bands at 320 k-points) on 4 vCPUs (AMD EPYC), summing to 53 s.", "r²SCAN+rVV10 single point with band energies, 2 runs (4 atoms, 500 k-points): 6 s (bands at 512 k-points) and 12 s (bands at 1,513 k-points) on 16 vCPUs (AMD EPYC).", "BoltzTraP2, band interpolation and Boltzmann transport, 4 runs (4 atoms, 2 bands): from 6 s (98 irreducible k-points) to 18 s (1,513 irreducible k-points) on 4 vCPUs (AMD EPYC), summing to 39 s.", "Together these used 11 vCPU-minutes."]}}